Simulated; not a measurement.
{"series": "Guests in place of Rh at 0.5 and 3.3 Å in MnP-type RhSi(011)", "what_changes": "the guest", "about": "These values are gathered from the members' own records, and the series may have further members that aren't given here. A pair of members is compared in the methods that have both. The methods disagree on it if two put it in opposite orders, each by more than any stated margin, and it's otherwise too close to tell if one is within that margin. Signs are counted likewise. A percentage is null where the mean size is within the margin. Agreement between methods doesn't show that they're right.", "quantities": [{"quantity": "the formation energy at the inner site, in eV", "methods_and_checks": ["Plane-wave PAW DFT in VASP 6.6.1, with its usual datasets at 450 eV. rev-vdW-DF2 made the structures, from the proposals of the learned potential PET-MAD. RPBE, BEEF-vdW and r²SCAN+rVV10 are single points on those, with all lengths scaled to each one's own lattice. The face is an ideal one, in a small cell with no other defect, and energies are electronic unless they say otherwise. The outer site is that element's outermost, and the inner one the deepest that was calculated on the same sublattice, each with its depth under the face's outermost atoms. B, C, N, O, P, S, the halogens, Ga, As, In and Sb are counted from their hydrides less H2, H from H2, Mn from its free atom, and the rest from their solids. Our check against measurements, mostly quoted ones, had only lone atoms in pure metals, with no halogen and only two on a lattice site. It added the interstitials' zero-point energies. For the deepest H's energy against the enthalpy of solution in the bulk, in 14 cases (H), rev-vdW-DF2 was off by a mean 0.11 eV (24% of their mean size), and by 21% in the changes between them, which met our mark. The first figure is 42% in RPBE, 52% in BEEF-vdW and 23% in r²SCAN+rVV10. For the face's state against the deepest, beside the enthalpy of segregation, in 15 cases (C, S, Si and H), rev-vdW-DF2 was off by a mean 0.29 eV (23% of their mean size), and by 56% in the changes between them, which missed our mark. The first figure is 25% in RPBE, 25% in BEEF-vdW and 30% in r²SCAN+rVV10. Those on a lattice site were off by 0.70 eV (50%) and 0.75 eV (79%), against measurements that we had marked beforehand as weak."], "members": [{"member": "H", "note": "At 0.5 Å the guest lies 1.2 Å off the site, at the side of the vacancy, whose own cost these energies include. At 3.3 Å the guest lies 1.3 Å off the site, at the side of the vacancy, whose own cost these energies include. The state at 0.5 Å isn't the lowest that was found. A structure with the guest over 2.4 Å from the site lies 0.25 eV lower, in rev-vdW-DF2 on the structures' mesh, and such structures weren't sought for themselves. The state at 0.8 Å isn't the lowest that was found. A structure with the guest over 2.4 Å from the site lies 0.26 eV lower, in rev-vdW-DF2 on the structures' mesh, and such structures weren't sought for themselves.", "rev-vdW-DF2": 2.72, "RPBE": 2.83, "BEEF-vdW": 3.03, "r²SCAN+rVV10": 2.93}, {"member": "B", "note": "At 0.5 Å the guest lies 2.0 Å off the site, beside or over the vacancy, rather than in it. At 3.3 Å the guest lies 1.5 Å off the site, beside or over the vacancy, rather than in it.", "rev-vdW-DF2": 2.37, "RPBE": 2.63, "BEEF-vdW": 2.66, "r²SCAN+rVV10": 2.69}, {"member": "C", "note": "At 0.5 Å the guest lies 0.9 Å off the site, beside or over the vacancy, rather than in it. At 3.3 Å the guest lies 1.0 Å off the site, beside or over the vacancy, rather than in it. The state at 3.3 Å has a whole plane of the film shifted sideways by 0.4 Å, so its energy may depend on the slab's size.", "rev-vdW-DF2": 4.74, "RPBE": 5.18, "BEEF-vdW": 4.93, "r²SCAN+rVV10": 5.23}, {"member": "N", "note": "At 0.5 Å the guest lies 1.1 Å off the site, beside or over the vacancy, rather than in it. At 3.3 Å the guest lies 1.1 Å off the site, beside or over the vacancy, rather than in it.", "rev-vdW-DF2": 3.18, "RPBE": 3.74, "BEEF-vdW": 3.52, "r²SCAN+rVV10": 3.58}, {"member": "O", "note": "At 0.5 Å the guest lies 1.6 Å off the site, beside or over the vacancy, rather than in it. At 3.3 Å the guest lies 1.1 Å off the site, beside or over the vacancy, rather than in it.", "rev-vdW-DF2": 2.4, "RPBE": 2.94, "BEEF-vdW": 2.65, "r²SCAN+rVV10": 2.65}, {"member": "Mg", "note": "At 0.5 Å the guest lies 1.0 Å off the site, beside or over the vacancy, rather than in it.", "rev-vdW-DF2": 1.65, "RPBE": 1.73, "BEEF-vdW": 1.75, "r²SCAN+rVV10": 1.85}, {"member": "Al", "rev-vdW-DF2": 1.41, "RPBE": 1.43, "BEEF-vdW": 1.47, "r²SCAN+rVV10": 1.55}, {"member": "Si", "note": "At 0.5 Å the guest lies 1.0 Å off the site, beside or over the vacancy, rather than in it. The state at 0.8 Å isn't the lowest that was found. A structure with one of the film's atoms moved by over 1.5 Å lies 0.08 eV lower, in rev-vdW-DF2 on the structures' mesh, and such structures weren't sought for themselves. The state at 3.3 Å has a whole plane of the film shifted sideways by 0.3 Å, so its energy may depend on the slab's size.", "rev-vdW-DF2": 2.37, "RPBE": 2.39, "BEEF-vdW": 2.49, "r²SCAN+rVV10": 2.63}, {"member": "P", "note": "At 0.5 Å the guest lies 1.4 Å off the site, beside or over the vacancy, rather than in it. The state at 0.8 Å isn't the lowest that was found. A structure with the guest over 2.4 Å from the site lies 0.17 eV lower, in rev-vdW-DF2 on the structures' mesh, and such structures weren't sought for themselves. The state at 3.3 Å has a whole plane of the film shifted sideways by 0.4 Å, so its energy may depend on the slab's size.", "rev-vdW-DF2": 2.38, "RPBE": 2.94, "BEEF-vdW": 2.76, "r²SCAN+rVV10": 2.94}, {"member": "S", "note": "At 0.5 Å the guest lies 1.5 Å off the site, beside or over the vacancy, rather than in it. The state at 0.5 Å isn't the lowest that was found. A structure with the guest over 2.4 Å from the site lies 0.09 eV lower, in rev-vdW-DF2 on the structures' mesh, and such structures weren't sought for themselves.", "rev-vdW-DF2": 2.58, "RPBE": 3.19, "BEEF-vdW": 2.9, "r²SCAN+rVV10": 3.07}, {"member": "Cl", "note": "At 3.3 Å the guest lies 0.9 Å off the site, beside or over the vacancy, rather than in it. The state at 3.3 Å has a whole plane of the film shifted sideways by 0.3 Å, so its energy may depend on the slab's size.", "rev-vdW-DF2": 4.22, "RPBE": 4.93, "BEEF-vdW": 4.72, "r²SCAN+rVV10": 4.83}, {"member": "Sc", "note": "At 0.5 Å the guest lies 0.9 Å off the site, beside or over the vacancy, rather than in it."}, {"member": "Ti", "rev-vdW-DF2": 0.8}, {"member": "Ni"}, {"member": "Cu", "rev-vdW-DF2": 1.46, "RPBE": 1.47, "BEEF-vdW": 1.53, "r²SCAN+rVV10": 1.58}, {"member": "Zn", "rev-vdW-DF2": 1.82, "RPBE": 1.85, "BEEF-vdW": 1.92, "r²SCAN+rVV10": 1.93}, {"member": "Ga", "note": "At 0.5 Å the guest lies 1.3 Å off the site, beside or over the vacancy, rather than in it. The state at 3.3 Å has a whole plane of the film shifted sideways by 0.3 Å, so its energy may depend on the slab's size."}, {"member": "Ge", "note": "At 0.5 Å the guest lies 1.2 Å off the site, beside or over the vacancy, rather than in it. The state at 0.5 Å isn't the lowest that was found. A structure with the guest over 2.4 Å from the site lies 0.08 eV lower, in rev-vdW-DF2 on the structures' mesh, and such structures weren't sought for themselves. The state at 0.8 Å isn't the lowest that was found. A structure with the guest over 2.4 Å from the site lies 0.13 eV lower, in rev-vdW-DF2 on the structures' mesh, and such structures weren't sought for themselves. The state at 3.3 Å has a whole plane of the film shifted sideways by 0.3 Å, so its energy may depend on the slab's size. The state at 3.3 Å isn't the lowest that was found. A structure with one of the film's atoms moved by over 1.5 Å lies 0.13 eV lower, in rev-vdW-DF2 on the structures' mesh, and such structures weren't sought for themselves.", "rev-vdW-DF2": 2.69, "RPBE": 2.75, "BEEF-vdW": 2.86, "r²SCAN+rVV10": 2.96}, {"member": "As", "note": "At 0.5 Å the guest lies 1.6 Å off the site, beside or over the vacancy, rather than in it. The state at 0.5 Å isn't the lowest that was found. A structure with the guest over 2.4 Å from the site lies 0.11 eV lower, in rev-vdW-DF2 on the structures' mesh, and such structures weren't sought for themselves. The state at 0.8 Å isn't the lowest that was found. A structure with the guest over 2.4 Å from the site lies 0.24 eV lower, in rev-vdW-DF2 on the structures' mesh, and such structures weren't sought for themselves. The state at 3.3 Å has a whole plane of the film shifted sideways by 0.4 Å, so its energy may depend on the slab's size.", "rev-vdW-DF2": 2.11, "RPBE": 2.66, "BEEF-vdW": 2.43, "r²SCAN+rVV10": 2.7}, {"member": "Br", "note": "At 0.5 Å the guest lies 2.2 Å off the site, beside or over the vacancy, rather than in it. The state at 0.5 Å isn't the lowest that was found. A structure with the guest over 2.4 Å from the site lies 0.26 eV lower, in rev-vdW-DF2 on the structures' mesh, and such structures weren't sought for themselves. The state at 3.3 Å has a whole plane of the film shifted sideways by 0.3 Å, so its energy may depend on the slab's size. The state at 3.3 Å isn't the lowest that was found. A structure with one of the film's atoms moved by over 1.5 Å lies 0.32 eV lower, in rev-vdW-DF2 on the structures' mesh, and such structures weren't sought for themselves.", "rev-vdW-DF2": 4.59, "RPBE": 5.25, "BEEF-vdW": 5.01, "r²SCAN+rVV10": 5.23}, {"member": "Nb", "rev-vdW-DF2": 1.66, "RPBE": 1.64, "BEEF-vdW": 1.65, "r²SCAN+rVV10": 1.77}, {"member": "Mo", "rev-vdW-DF2": 1.92, "RPBE": 1.89, "BEEF-vdW": 1.85, "r²SCAN+rVV10": 2.1}, {"member": "Ru", "r²SCAN+rVV10": 0.6}, {"member": "Pd", "BEEF-vdW": 0.5}, {"member": "Ag", "rev-vdW-DF2": 2.01, "RPBE": 2.13, "BEEF-vdW": 2.25, "r²SCAN+rVV10": 2.23}, {"member": "In", "note": "At 0.5 Å the guest lies 1.6 Å off the site, beside or over the vacancy, rather than in it. The state at 3.3 Å has a whole plane of the film shifted sideways by 0.3 Å, so its energy may depend on the slab's size.", "rev-vdW-DF2": 0.52, "RPBE": 1.03, "BEEF-vdW": 0.8}, {"member": "Sn", "note": "At 0.5 Å the guest lies 1.5 Å off the site, beside or over the vacancy, rather than in it. The state at 3.3 Å has a whole plane of the film shifted sideways by 0.4 Å, so its energy may depend on the slab's size.", "rev-vdW-DF2": 2.86, "RPBE": 2.99, "BEEF-vdW": 3.06, "r²SCAN+rVV10": 3.05}, {"member": "Sb", "note": "At 0.5 Å the guest lies 1.6 Å off the site, beside or over the vacancy, rather than in it. The state at 0.5 Å isn't the lowest that was found. A structure with the guest over 2.4 Å from the site lies 0.21 eV lower, in rev-vdW-DF2 on the structures' mesh, and such structures weren't sought for themselves. The state at 3.3 Å has a whole plane of the film shifted sideways by 0.4 Å, so its energy may depend on the slab's size. The state at 3.3 Å isn't the lowest that was found. A structure with one of the film's atoms moved by over 1.5 Å lies 0.32 eV lower, in rev-vdW-DF2 on the structures' mesh, and such structures weren't sought for themselves.", "rev-vdW-DF2": 1.93, "RPBE": 2.44, "BEEF-vdW": 2.21, "r²SCAN+rVV10": 2.26}, {"member": "Hf", "note": "The state at 0.8 Å isn't the lowest that was found. A structure with one of the film's atoms moved by over 1.5 Å lies 0.09 eV lower, in rev-vdW-DF2 on the structures' mesh, and such structures weren't sought for themselves.", "rev-vdW-DF2": 1.09, "RPBE": 1.15, "BEEF-vdW": 1.13, "r²SCAN+rVV10": 1.22}, {"member": "W", "rev-vdW-DF2": 2.41, "RPBE": 2.39, "BEEF-vdW": 2.37, "r²SCAN+rVV10": 2.61}, {"member": "Ir", "r²SCAN+rVV10": 0.2}, {"member": "Pt"}]}, {"quantity": "the energy at the outer site over that at the inner, in eV", "methods_and_checks": ["Plane-wave PAW DFT in VASP 6.6.1, with its usual datasets at 450 eV. rev-vdW-DF2 made the structures, from the proposals of the learned potential PET-MAD. RPBE, BEEF-vdW and r²SCAN+rVV10 are single points on those, with all lengths scaled to each one's own lattice. The face is an ideal one, in a small cell with no other defect, and energies are electronic unless they say otherwise. The outer site is that element's outermost, and the inner one the deepest that was calculated on the same sublattice, each with its depth under the face's outermost atoms. B, C, N, O, P, S, the halogens, Ga, As, In and Sb are counted from their hydrides less H2, H from H2, Mn from its free atom, and the rest from their solids. Our check against measurements, mostly quoted ones, had only lone atoms in pure metals, with no halogen and only two on a lattice site. It added the interstitials' zero-point energies. For the deepest H's energy against the enthalpy of solution in the bulk, in 14 cases (H), rev-vdW-DF2 was off by a mean 0.11 eV (24% of their mean size), and by 21% in the changes between them, which met our mark. The first figure is 42% in RPBE, 52% in BEEF-vdW and 23% in r²SCAN+rVV10. For the face's state against the deepest, beside the enthalpy of segregation, in 15 cases (C, S, Si and H), rev-vdW-DF2 was off by a mean 0.29 eV (23% of their mean size), and by 56% in the changes between them, which missed our mark. The first figure is 25% in RPBE, 25% in BEEF-vdW and 30% in r²SCAN+rVV10. Those on a lattice site were off by 0.70 eV (50%) and 0.75 eV (79%), against measurements that we had marked beforehand as weak."], "members": [{"member": "H", "note": "At 0.5 Å the guest lies 1.2 Å off the site, at the side of the vacancy, whose own cost these energies include. At 3.3 Å the guest lies 1.3 Å off the site, at the side of the vacancy, whose own cost these energies include. The state at 0.5 Å isn't the lowest that was found. A structure with the guest over 2.4 Å from the site lies 0.25 eV lower, in rev-vdW-DF2 on the structures' mesh, and such structures weren't sought for themselves. The state at 0.8 Å isn't the lowest that was found. A structure with the guest over 2.4 Å from the site lies 0.26 eV lower, in rev-vdW-DF2 on the structures' mesh, and such structures weren't sought for themselves.", "rev-vdW-DF2": -0.85, "RPBE": -0.7, "r²SCAN+rVV10": -0.85}, {"member": "B", "note": "At 0.5 Å the guest lies 2.0 Å off the site, beside or over the vacancy, rather than in it. At 3.3 Å the guest lies 1.5 Å off the site, beside or over the vacancy, rather than in it.", "rev-vdW-DF2": -0.55, "RPBE": -0.49, "r²SCAN+rVV10": -0.6}, {"member": "C", "note": "At 0.5 Å the guest lies 0.9 Å off the site, beside or over the vacancy, rather than in it. At 3.3 Å the guest lies 1.0 Å off the site, beside or over the vacancy, rather than in it. The state at 3.3 Å has a whole plane of the film shifted sideways by 0.4 Å, so its energy may depend on the slab's size.", "RPBE": -0.08, "BEEF-vdW": -0.13, "r²SCAN+rVV10": -0.13}, {"member": "N", "note": "At 0.5 Å the guest lies 1.1 Å off the site, beside or over the vacancy, rather than in it. At 3.3 Å the guest lies 1.1 Å off the site, beside or over the vacancy, rather than in it.", "rev-vdW-DF2": -0.5, "RPBE": -0.47, "r²SCAN+rVV10": -0.54}, {"member": "O", "note": "At 0.5 Å the guest lies 1.6 Å off the site, beside or over the vacancy, rather than in it. At 3.3 Å the guest lies 1.1 Å off the site, beside or over the vacancy, rather than in it.", "rev-vdW-DF2": -1.13, "RPBE": -1.24, "BEEF-vdW": -1.19, "r²SCAN+rVV10": -1.16}, {"member": "Mg", "note": "At 0.5 Å the guest lies 1.0 Å off the site, beside or over the vacancy, rather than in it.", "RPBE": -0.39, "r²SCAN+rVV10": -0.62}, {"member": "Al", "rev-vdW-DF2": -0.05, "RPBE": 0.13, "BEEF-vdW": 0.05, "r²SCAN+rVV10": 0.01}, {"member": "Si", "note": "At 0.5 Å the guest lies 1.0 Å off the site, beside or over the vacancy, rather than in it. The state at 0.8 Å isn't the lowest that was found. A structure with one of the film's atoms moved by over 1.5 Å lies 0.08 eV lower, in rev-vdW-DF2 on the structures' mesh, and such structures weren't sought for themselves. The state at 3.3 Å has a whole plane of the film shifted sideways by 0.3 Å, so its energy may depend on the slab's size.", "RPBE": -0.44, "BEEF-vdW": -0.49, "r²SCAN+rVV10": -0.57}, {"member": "P", "note": "At 0.5 Å the guest lies 1.4 Å off the site, beside or over the vacancy, rather than in it. The state at 0.8 Å isn't the lowest that was found. A structure with the guest over 2.4 Å from the site lies 0.17 eV lower, in rev-vdW-DF2 on the structures' mesh, and such structures weren't sought for themselves. The state at 3.3 Å has a whole plane of the film shifted sideways by 0.4 Å, so its energy may depend on the slab's size.", "rev-vdW-DF2": -1.19, "RPBE": -1.21, "BEEF-vdW": -1.29, "r²SCAN+rVV10": -1.41}, {"member": "S", "note": "At 0.5 Å the guest lies 1.5 Å off the site, beside or over the vacancy, rather than in it. The state at 0.5 Å isn't the lowest that was found. A structure with the guest over 2.4 Å from the site lies 0.09 eV lower, in rev-vdW-DF2 on the structures' mesh, and such structures weren't sought for themselves.", "rev-vdW-DF2": -1.78, "RPBE": -1.74, "BEEF-vdW": -1.73, "r²SCAN+rVV10": -1.94}, {"member": "Sc", "note": "At 0.5 Å the guest lies 0.9 Å off the site, beside or over the vacancy, rather than in it.", "rev-vdW-DF2": -0.5, "RPBE": -0.41, "BEEF-vdW": -0.41, "r²SCAN+rVV10": -0.66}, {"member": "Ti", "RPBE": 0.25, "BEEF-vdW": 0.21, "r²SCAN+rVV10": 0.13}, {"member": "Ni", "rev-vdW-DF2": -0.15, "RPBE": -0.1, "BEEF-vdW": -0.13, "r²SCAN+rVV10": -0.15}, {"member": "Cu", "RPBE": -0.2, "BEEF-vdW": -0.26, "r²SCAN+rVV10": -0.26}, {"member": "Zn", "rev-vdW-DF2": -0.36, "RPBE": -0.25, "BEEF-vdW": -0.33, "r²SCAN+rVV10": -0.29}, {"member": "Ga", "note": "At 0.5 Å the guest lies 1.3 Å off the site, beside or over the vacancy, rather than in it. The state at 3.3 Å has a whole plane of the film shifted sideways by 0.3 Å, so its energy may depend on the slab's size.", "rev-vdW-DF2": -0.73}, {"member": "Ge", "note": "At 0.5 Å the guest lies 1.2 Å off the site, beside or over the vacancy, rather than in it. The state at 0.5 Å isn't the lowest that was found. A structure with the guest over 2.4 Å from the site lies 0.08 eV lower, in rev-vdW-DF2 on the structures' mesh, and such structures weren't sought for themselves. The state at 0.8 Å isn't the lowest that was found. A structure with the guest over 2.4 Å from the site lies 0.13 eV lower, in rev-vdW-DF2 on the structures' mesh, and such structures weren't sought for themselves. The state at 3.3 Å has a whole plane of the film shifted sideways by 0.3 Å, so its energy may depend on the slab's size. The state at 3.3 Å isn't the lowest that was found. A structure with one of the film's atoms moved by over 1.5 Å lies 0.13 eV lower, in rev-vdW-DF2 on the structures' mesh, and such structures weren't sought for themselves.", "rev-vdW-DF2": -1.19, "RPBE": -1.05, "BEEF-vdW": -1.17, "r²SCAN+rVV10": -1.11}, {"member": "As", "note": "At 0.5 Å the guest lies 1.6 Å off the site, beside or over the vacancy, rather than in it. The state at 0.5 Å isn't the lowest that was found. A structure with the guest over 2.4 Å from the site lies 0.11 eV lower, in rev-vdW-DF2 on the structures' mesh, and such structures weren't sought for themselves. The state at 0.8 Å isn't the lowest that was found. A structure with the guest over 2.4 Å from the site lies 0.24 eV lower, in rev-vdW-DF2 on the structures' mesh, and such structures weren't sought for themselves. The state at 3.3 Å has a whole plane of the film shifted sideways by 0.4 Å, so its energy may depend on the slab's size.", "rev-vdW-DF2": -1.39, "RPBE": -1.36, "BEEF-vdW": -1.43, "r²SCAN+rVV10": -1.6}, {"member": "Br", "note": "At 0.5 Å the guest lies 2.2 Å off the site, beside or over the vacancy, rather than in it. The state at 0.5 Å isn't the lowest that was found. A structure with the guest over 2.4 Å from the site lies 0.26 eV lower, in rev-vdW-DF2 on the structures' mesh, and such structures weren't sought for themselves. The state at 3.3 Å has a whole plane of the film shifted sideways by 0.3 Å, so its energy may depend on the slab's size. The state at 3.3 Å isn't the lowest that was found. A structure with one of the film's atoms moved by over 1.5 Å lies 0.32 eV lower, in rev-vdW-DF2 on the structures' mesh, and such structures weren't sought for themselves.", "rev-vdW-DF2": -3.85, "RPBE": -3.82, "BEEF-vdW": -3.9, "r²SCAN+rVV10": -4.21}, {"member": "Nb", "rev-vdW-DF2": 0.15, "RPBE": 0.21, "BEEF-vdW": 0.17, "r²SCAN+rVV10": 0.05}, {"member": "Mo", "rev-vdW-DF2": 0.28, "RPBE": 0.32, "BEEF-vdW": 0.32, "r²SCAN+rVV10": 0.21}, {"member": "Ru", "RPBE": 0.26, "r²SCAN+rVV10": 0.29}, {"member": "Pd", "rev-vdW-DF2": -0.2, "BEEF-vdW": -0.21, "r²SCAN+rVV10": -0.21}, {"member": "Ag", "RPBE": -0.44, "BEEF-vdW": -0.48, "r²SCAN+rVV10": -0.45}, {"member": "In", "note": "At 0.5 Å the guest lies 1.6 Å off the site, beside or over the vacancy, rather than in it. The state at 3.3 Å has a whole plane of the film shifted sideways by 0.3 Å, so its energy may depend on the slab's size.", "rev-vdW-DF2": -1.41, "RPBE": -1.3, "BEEF-vdW": -1.42, "r²SCAN+rVV10": -1.24}, {"member": "Sn", "note": "At 0.5 Å the guest lies 1.5 Å off the site, beside or over the vacancy, rather than in it. The state at 3.3 Å has a whole plane of the film shifted sideways by 0.4 Å, so its energy may depend on the slab's size.", "rev-vdW-DF2": -1.72, "RPBE": -1.58, "BEEF-vdW": -1.7, "r²SCAN+rVV10": -1.61}, {"member": "Sb", "note": "At 0.5 Å the guest lies 1.6 Å off the site, beside or over the vacancy, rather than in it. The state at 0.5 Å isn't the lowest that was found. A structure with the guest over 2.4 Å from the site lies 0.21 eV lower, in rev-vdW-DF2 on the structures' mesh, and such structures weren't sought for themselves. The state at 3.3 Å has a whole plane of the film shifted sideways by 0.4 Å, so its energy may depend on the slab's size. The state at 3.3 Å isn't the lowest that was found. A structure with one of the film's atoms moved by over 1.5 Å lies 0.32 eV lower, in rev-vdW-DF2 on the structures' mesh, and such structures weren't sought for themselves.", "rev-vdW-DF2": -2.12, "RPBE": -1.97, "BEEF-vdW": -2.05, "r²SCAN+rVV10": -2.17}, {"member": "Hf", "note": "The state at 0.8 Å isn't the lowest that was found. A structure with one of the film's atoms moved by over 1.5 Å lies 0.09 eV lower, in rev-vdW-DF2 on the structures' mesh, and such structures weren't sought for themselves.", "rev-vdW-DF2": 0.07, "RPBE": 0.14, "BEEF-vdW": 0.13, "r²SCAN+rVV10": -0.03}, {"member": "W", "RPBE": 0.48, "BEEF-vdW": 0.48, "r²SCAN+rVV10": 0.4}, {"member": "Ir", "rev-vdW-DF2": 0.04, "RPBE": 0.02, "BEEF-vdW": 0.03, "r²SCAN+rVV10": 0.04}, {"member": "Pt", "rev-vdW-DF2": -0.2, "RPBE": -0.2, "BEEF-vdW": -0.21, "r²SCAN+rVV10": -0.21}]}]}